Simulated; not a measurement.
{"formula": "Mn3Al9Si", "space_group": "P6_3/mmc", "property": "dilute substitutional solute", "of": {"solute": "Rh"}, "method": {"name": "r²SCAN supercell, relaxed in a fixed cell and corrected for its strain", "program": "dft", "known_error": "In pure non-magnetic metals, plain r²SCAN missed 22 measured heats of solution by 0.13 eV on average and up to 0.5, 32 changes of volume by 0.6 Å³ and up to 3.8, with transition metals' the worst, and 18 bindings with a vacancy by 0.07 eV and up to 0.2, and all three heats at saturation were 0.3 to 0.7 eV too high; no compound was checked; no magnet was checked in this functional."}, "notes": ["One atom of Rh took the place of one of Mn or Al or Si in a ferromagnetic supercell of 78 atoms that repeats every 10.7 Å, and the atoms were relaxed in the fixed cell. Each of four unlike sites was calculated.", "An element's sites are numbered in the order in which the structure lists them.", "The remaining notes are on the crystal's structure and ground state.", "r²SCAN can give a metal moments that are too large, or that the real one lacks, and can choose the wrong order."], "structure": {"cell": {"a": 7.47, "c": 7.677}, "sites": [["Mn", "6h", 0.1166, 0.2332, 0.25], ["Al", "6h", 0.4574, 0.9148, 0.25], ["Al", "12k", 0.2026, 0.4052, 0.562], ["Si", "2a", 0, 0, 0]], "relaxed_in": "r²SCAN", "starting_structure": "a calculated one from the Materials Project"}, "values": {"replaces": "Mn", "heat_of_solution_from_its_element_eV": -2.39, "chemical_potential_of_the_replaced_atom_for_that_heat_from_its_element_eV": -1.02, "heat_of_solution_at_saturation_eV": 0.42, "change_of_volume_Å3_per_solute_atom": 2.8}, "ground_state": {"method": "r²SCAN", "program": "dft", "energy_above_hull_meV_per_atom": 0, "magnetic_order": "ferromagnetic"}, "notes_on_the_results": {"notes": ["Its heat of solution on Mn is −2.39 eV, counted from fcc Rh (space group Fm-3m), so dissolving it gives off heat. That is for the growth of the host that favours the solute most, with a chemical potential, counted from the element at 0 K, of −1.02 eV for Mn, in equilibrium with elemental Al and elemental Si. The heat would be −1.66 eV on Al1, −1.44 eV on Al2 and −0.13 eV on Si, in the growth that favours each. So those differences needn't be site preferences. The Rh prefers the site of Mn to that of Al1 by 0.86 eV where the host is grown poorest in Mn, the site of Mn to that of Al1 by 0.26 eV where it is poorest in Al, and the site of Mn to that of Al1 by 0.32 eV where it is poorest in Si. At saturation the heat on Mn is 0.42 eV, with chemical potentials, counted from the elements at 0 K, of −2.72 eV for Rh and −0.94 eV for Mn, in equilibrium with elemental Si, solid Rh₂Al₉ from the Materials Project and solid Rh₂Al₅ from the Materials Project. The higher the heat at saturation, the less dissolves.", "With the Rh on Mn, relaxing moves the nearest atoms: 8 Al by 0.04 Å outwards on average; 2 Si by 0.02 Å outwards; 2 Mn by 0.04 Å outwards. The Rh ends 0.13 Å off the site, and as nearest neighbours has 8 Al at 2.40 to 2.72 Å, 2 Si at 2.54 Å and 2 Mn at 2.76 Å. By the cell's stress and the host's bulk modulus, each atom of Rh would swell the crystal by 2.8 Å³, or 20% of a mean atom's volume. The Rh has next to no moment. It changes the crystal's net moment by −1.79 μB.", "On Al1 the Rh would change the volume by −2.9 Å³, has a moment of 0.10 μB along the host's, and has 2 Mn at 2.59 Å and 10 Al at 2.66 to 2.86 Å. On Al2 it would change the volume by −3.1 Å³, has next to no moment, and has 9 Al at 2.66 to 2.81 Å, 1 Si at 2.76 Å and 3 Mn at 2.78 to 2.87 Å. On Si it would change the volume by +8.1 Å³, has a moment of 0.30 μB along the host's, and has 6 Mn at 2.54 Å and 6 Al at 2.60 Å.", "No site between the atoms was calculated. Each cell was relaxed again after the Rh had been pushed 0.3 Å off its place, so that no symmetry could hold it. That gained no more than 0.02 eV. A lower form may still have been missed. Zero-point motion and the entropy of vibrations are left out."]}, "run_times": {"this_property": ["Choice of a supercell: 2 s on 16 vCPUs (AMD EPYC).", "r²SCAN single point (26 atoms, 525 k-points, spin-polarised): 10 s on one H100 GPU.", "r²SCAN single point, 14 runs (spin-polarised): from 27 s (78 atoms, 3×3×3 k-mesh) to 9.4 min (78 atoms, 175 k-points) on 16 vCPUs (AMD EPYC), summing to 39 min.", "r²SCAN relaxation in a fixed cell, 12 runs (78 atoms, 3×3×3 k-mesh, spin-polarised): from 39 s (4 steps) to 4.2 min (7 steps) on 16 vCPUs (AMD EPYC), summing to 27 min.", "Together these used 18 vCPU-hours and 10 s of an H100.", "Its runs, timed or not, include those on the perfect crystal, but not any shared ones behind its elements' energies and its competing phases."]}}